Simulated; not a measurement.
{"formula": "CsCuHgS2", "space_group": "P2/c", "property": "spin–orbit splittings at the band edges", "method": {"name": "r²SCAN with spin–orbit coupling", "program": "dft", "known_error": "In our tests on 11 semiconductors with no atom heavier than tellurium, r²SCAN's split-off energies were typically 5% under the measured ones (in Carrier and Wei, arXiv:cond-mat/0403409), while its gaps are usually too narrow, and its spin splittings have had only one test against measurement (Sakano et al., arXiv:1205.3005)."}, "notes": ["The bands, and so the gap, were made self-consistent with spin–orbit coupling, with no atom moved.", "The crystal has an inversion, which with time reversal keeps every level twofold, so no band's spins are split.", "Coordinates of k are in the reciprocal axes of the conventional cell.", "The remaining notes are on the crystal's structure and ground state.", "r²SCAN+rVV10 puts Cu's and Ag's filled d levels too high, so such a compound's gap is typically 0.6 to 1.1 eV too narrow, and can close."], "values": {"r²SCAN_gap_without_the_coupling_eV": 1.84, "r²SCAN_gap_with_the_coupling_eV": 1.83, "valence_top_at": "zone-boundary point k = (0, 0.5, 0)", "conduction_bottom_at": "near k = (0, 0.04, 0)", "valence_spin_splitting_meV": 0, "valence_spin_splitting_coefficient_α_eV_Å": 0, "conduction_spin_splitting_meV": 0, "conduction_spin_splitting_coefficient_α_eV_Å": 0}, "structure": {"cell": {"a": 7.815, "b": 5.762, "c": 6.54, "beta": 115.83}, "sites": [["Cs", "2e", 0, 0.2553, 0.25], ["Cu", "2b", 0.5, 0.5, 0], ["Hg", "2f", 0.5, 0.939, 0.25], ["S", "4g", 0.2868, 0.2367, 0.9133]], "relaxed_in": "r²SCAN+rVV10", "starting_structure": "a calculated one from the Alexandria database"}, "ground_state": {"method": "r²SCAN+rVV10", "program": "dft", "energy_above_hull_meV_per_atom": 47, "magnetic_order": "none"}, "notes_on_the_results": {"notes": ["Without the coupling, neither edge is a threefold level that lies clear of the other bands, so no split-off energy is given."]}, "run_times": {"this_property": ["r²SCAN single point, 2 runs (10 atoms): 11 s (36 k-points) and 26 s (150 k-points) on 4 vCPUs (Intel Xeon).", "r²SCAN single point with band energies (10 atoms, 36 k-points, bands at 107 k-points): 11 s on 16 vCPUs (Intel Xeon).", "r²SCAN single point with band energies (10 atoms, 36 k-points, bands at 34 k-points): 19 s on 4 vCPUs (Intel Xeon).", "r²SCAN+SOC single point with band energies (10 atoms, 36 k-points, with a search for the band edges over many further k-points): 9 s on 16 vCPUs (AMD EPYC).", "Together these used 9.1 vCPU-minutes."]}}